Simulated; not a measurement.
{"formula": "Rb3Ag2FeF9", "space_group": "P-3m1", "property": "band gap", "method": {"name": "HSE06, without phonons or spin–orbit coupling", "program": "dft", "known_error": "In our tests HSE06 and r²SCAN disagreed on which magnets are half-metals, as on Co₂MnSi and Co₂FeSi, and we have no test of one spin's gap against measurement."}, "notes": ["HSE06 exaggerates a metal's splitting of the spins, and can make a half-metal of one that really has no such gap, or no moments.", "The calculation keeps the crystal's symmetry, so it could miss a gap that needs orbitals or charges to order, or atoms to pair.", "The remaining notes are on the crystal's structure and ground state.", "r²SCAN+U can choose the wrong magnetic order, or give one to a crystal that really has none."], "caution": "The crystal's structure or ground state is in some doubt; see the notes after the results.", "values": {"band_gap_eV": 0.0, "gap_of_one_spin_eV": 3.47, "sizes_of_the_largest_moments_within_atomic_spheres_μB": {"Fe": 4.09, "Ag": 0.28, "F": 0.11}}, "structure": {"cell": {"a": 6.119, "c": 7.535}, "sites": [["Rb", "1a", 0, 0, 0], ["Rb", "2d", "1/3", "2/3", 0.3129], ["Ag", "2d", "1/3", "2/3", 0.8218], ["Fe", "1b", 0, 0, 0.5], ["F", "3e", 0.5, 0, 0], ["F", "6i", 0.1501, 0.8499, 0.6475]], "relaxed_in": "r²SCAN+U (U = 2.5 eV on Fe)", "starting_structure": "a calculated one from the Alexandria database"}, "ground_state": {"method": "r²SCAN+U", "program": "dft", "energy_above_hull_meV_per_atom": 10, "band_gap_eV": 0.0, "magnetic_order": "ferrimagnetic"}, "notes_on_the_results": {"notes": ["It is a half-metal in HSE06: the minority spin has a gap of 3.47 eV, with the Fermi level about 1.1 eV above the gap's lower edge.", "In r²SCAN+U it is a half-metal too.", "The remaining notes are on the crystal's structure and ground state.", "The Fe ions lie on a symmetry axis and, by a rough count from the net moment, may have their d level partly filled. Uniform strains that split it led to no clearly lower state, but no run started from a Jahn–Teller distortion that alternates from ion to ion. So r²SCAN+U could have missed a gap that needs such a distortion, or an order of the orbitals or charges.", "The ground state's Fermi level lies about 0.3 eV below a gap of about 1.4 eV, with 1 hole between them for every 15 atoms.", "The crystal comes out as a metal with its U, which suits insulators: a U favours moments, and an order of charges or orbitals that would open a gap can be missed."]}, "run_times": {"this_property": ["HSE06 single point with band energies, 2 runs (15 atoms, 72 k-points, bands at 3 k-points, spin-polarised): 88 to 97 s each on 16 vCPUs (Intel Xeon).", "PBEsol+U single point, 6 runs (15 atoms, 18 k-points, spin-polarised): 8 to 21 s each on 4 vCPUs (Intel Xeon), summing to 94 s.", "PBEsol+U search for the lowest filling of the orbitals (15 atoms, 18 k-points, spin-polarised, light settings): 9 s on 4 vCPUs (Intel Xeon).", "Together these used 56 vCPU-minutes."]}}